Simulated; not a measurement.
{"series": "on α-cristobalite SiO₂(101) with 4.9 single silanols per nm²: first MCl₃ binds at O–H and loses Cl as HCl; and in this step Se(SiMe₃)₂ binds to the grafted group, whose Cl leaves with one SiMe₃", "what_changes": "the central atom M", "about": "These values are gathered from the members' own records, and the series may have further members that aren't given here. A pair of members is compared in the methods that have both. The methods disagree on it if two put it in opposite orders, each by more than any stated margin, and it's otherwise too close to tell if one is within that margin. Signs are counted likewise. A percentage is null where the mean size is within the margin. Agreement between methods doesn't show that they're right.", "quantities": [{"quantity": "the barrier from the lowest earlier minimum on the surface to the saddle, in eV", "methods_and_checks": ["Plane-wave PAW DFT on slabs in VASP 6.6.1, with no zero-point terms. A learned potential proposed the structures, r²SCAN+rVV10 converged them, and any other method is a single point on those. This sort of step hasn't been checked against measurements. Where 17 of our saddles' energies from the gas were set against experiments, mostly for small molecules on silicon and metals, r²SCAN+rVV10 was off by 0.38 eV on average (70% of their mean size), and too low in 16. On the same structures the error was 0.30 eV (55%) in rev-vdW-DF2, 0.28 eV (51%) in RPBE. These checks, and any counts of repeated searches, are from calculations in our DFT code, another code. On our DFT code's structures for 81 cases, VASP's barriers and energies differed from that code's by a mean 0.016 eV in r²SCAN+rVV10 (1.4% of their mean size), by 0.009 eV or less in HSE06-D3(BJ) and RPBE (under 1%), and by 0.031 eV in rev-vdW-DF2 (3%). In the 38 quickest of 64 cases that were repeated whole, r²SCAN+rVV10's values differed by a median 0.013 eV (1%). But three of those searches ended with another path or site, and had values up to fourfold, or 1.5 eV, apart. RPBE has no dispersion term, so can put a state that dispersion binds, as it does a large adsorbed molecule, far too high. The methods' agreement is therefore also counted without it. A value “on a cluster” is a hybrid's on the slab, corrected to the named method on a cluster that is cut from it, and so isn't independent of that hybrid's."], "members": [{"member": "Ga", "r²SCAN+rVV10": 1.06, "HSE06-D3(BJ)": 1.13, "rev-vdW-DF2": 0.99, "RPBE": 1.25, "ωB97M-V on a cluster": 1.08}, {"member": "In", "r²SCAN+rVV10": 1.23, "HSE06-D3(BJ)": 1.22, "rev-vdW-DF2": 1.08, "RPBE": 0.95, "ωB97M-V on a cluster": 1.21}], "agreement": {"margin": 0.03, "all methods but RPBE and ωB97M-V on a cluster": {"on_each_member's_sign": {"agree": 2, "disagree": 0}, "on_each_pair's_order": {"agree": 1, "disagree": 0}}, "all methods": {"on_each_member's_sign": {"agree": 2, "disagree": 0}, "on_each_pair's_order": {"agree": 0, "disagree": 1}}, "HSE06-D3(BJ) against r²SCAN+rVV10": {"on_each_member's_sign": {"agree": 2, "disagree": 0}, "on_each_pair's_order": {"agree": 1, "disagree": 0}, "mean_difference": 0.03, "mean_absolute_difference_as_percent_of_the_mean_size": 3.5, "mean_absolute_difference_in_changes_between_members_as_percent_of_their_mean_size": 47.1}, "rev-vdW-DF2 against r²SCAN+rVV10": {"on_each_member's_sign": {"agree": 2, "disagree": 0}, "on_each_pair's_order": {"agree": 1, "disagree": 0}, "mean_difference": -0.11, "mean_absolute_difference_as_percent_of_the_mean_size": 9.6, "mean_absolute_difference_in_changes_between_members_as_percent_of_their_mean_size": 47.1}, "RPBE against r²SCAN+rVV10": {"on_each_member's_sign": {"agree": 2, "disagree": 0}, "on_each_pair's_order": {"agree": 0, "disagree": 1}, "mean_difference": -0.045, "mean_absolute_difference_as_percent_of_the_mean_size": 20.5, "mean_absolute_difference_in_changes_between_members_as_percent_of_their_mean_size": 276.5}, "ωB97M-V on a cluster against r²SCAN+rVV10": {"on_each_member's_sign": {"agree": 2, "disagree": 0}, "on_each_pair's_order": {"agree": 1, "disagree": 0}, "mean_difference": 0.0, "mean_absolute_difference_as_percent_of_the_mean_size": 1.7, "mean_absolute_difference_in_changes_between_members_as_percent_of_their_mean_size": 23.5}}}, {"quantity": "the largest rise on the whole way from the reactants to the products, any desorption included, in eV", "methods_and_checks": ["Plane-wave PAW DFT on slabs in VASP 6.6.1, with no zero-point terms. A learned potential proposed the structures, r²SCAN+rVV10 converged them, and any other method is a single point on those. This sort of step hasn't been checked against measurements. Where 17 of our saddles' energies from the gas were set against experiments, mostly for small molecules on silicon and metals, r²SCAN+rVV10 was off by 0.38 eV on average (70% of their mean size), and too low in 16. On the same structures the error was 0.30 eV (55%) in rev-vdW-DF2, 0.28 eV (51%) in RPBE. These checks, and any counts of repeated searches, are from calculations in our DFT code, another code. On our DFT code's structures for 81 cases, VASP's barriers and energies differed from that code's by a mean 0.016 eV in r²SCAN+rVV10 (1.4% of their mean size), by 0.009 eV or less in HSE06-D3(BJ) and RPBE (under 1%), and by 0.031 eV in rev-vdW-DF2 (3%). In the 38 quickest of 64 cases that were repeated whole, r²SCAN+rVV10's values differed by a median 0.013 eV (1%). But three of those searches ended with another path or site, and had values up to fourfold, or 1.5 eV, apart. RPBE has no dispersion term, so can put a state that dispersion binds, as it does a large adsorbed molecule, far too high. The methods' agreement is therefore also counted without it. A value “on a cluster” is a hybrid's on the slab, corrected to the named method on a cluster that is cut from it, and so isn't independent of that hybrid's."], "members": [{"member": "Ga", "r²SCAN+rVV10": 1.06, "HSE06-D3(BJ)": 1.13, "rev-vdW-DF2": 0.99, "RPBE": 1.25, "ωB97M-V on a cluster": 1.08}, {"member": "In", "r²SCAN+rVV10": 1.23, "HSE06-D3(BJ)": 1.22, "rev-vdW-DF2": 1.08, "RPBE": 1.01, "ωB97M-V on a cluster": 1.21}], "agreement": {"margin": 0.03, "all methods but RPBE and ωB97M-V on a cluster": {"on_each_member's_sign": {"agree": 2, "disagree": 0}, "on_each_pair's_order": {"agree": 1, "disagree": 0}}, "all methods": {"on_each_member's_sign": {"agree": 2, "disagree": 0}, "on_each_pair's_order": {"agree": 0, "disagree": 1}}, "HSE06-D3(BJ) against r²SCAN+rVV10": {"on_each_member's_sign": {"agree": 2, "disagree": 0}, "on_each_pair's_order": {"agree": 1, "disagree": 0}, "mean_difference": 0.03, "mean_absolute_difference_as_percent_of_the_mean_size": 3.5, "mean_absolute_difference_in_changes_between_members_as_percent_of_their_mean_size": 47.1}, "rev-vdW-DF2 against r²SCAN+rVV10": {"on_each_member's_sign": {"agree": 2, "disagree": 0}, "on_each_pair's_order": {"agree": 1, "disagree": 0}, "mean_difference": -0.11, "mean_absolute_difference_as_percent_of_the_mean_size": 9.6, "mean_absolute_difference_in_changes_between_members_as_percent_of_their_mean_size": 47.1}, "RPBE against r²SCAN+rVV10": {"on_each_member's_sign": {"agree": 2, "disagree": 0}, "on_each_pair's_order": {"agree": 0, "disagree": 1}, "mean_difference": -0.015, "mean_absolute_difference_as_percent_of_the_mean_size": 17.9, "mean_absolute_difference_in_changes_between_members_as_percent_of_their_mean_size": 241.2}, "ωB97M-V on a cluster against r²SCAN+rVV10": {"on_each_member's_sign": {"agree": 2, "disagree": 0}, "on_each_pair's_order": {"agree": 1, "disagree": 0}, "mean_difference": 0.0, "mean_absolute_difference_as_percent_of_the_mean_size": 1.7, "mean_absolute_difference_in_changes_between_members_as_percent_of_their_mean_size": 23.5}}}, {"quantity": "the saddle's energy from the gas, in eV", "methods_and_checks": ["Plane-wave PAW DFT on slabs in VASP 6.6.1, with no zero-point terms. A learned potential proposed the structures, r²SCAN+rVV10 converged them, and any other method is a single point on those. This sort of step hasn't been checked against measurements. Where 17 of our saddles' energies from the gas were set against experiments, mostly for small molecules on silicon and metals, r²SCAN+rVV10 was off by 0.38 eV on average (70% of their mean size), and too low in 16. On the same structures the error was 0.30 eV (55%) in rev-vdW-DF2, 0.28 eV (51%) in RPBE. These checks, and any counts of repeated searches, are from calculations in our DFT code, another code. On our DFT code's structures for 81 cases, VASP's barriers and energies differed from that code's by a mean 0.016 eV in r²SCAN+rVV10 (1.4% of their mean size), by 0.009 eV or less in HSE06-D3(BJ) and RPBE (under 1%), and by 0.031 eV in rev-vdW-DF2 (3%). In the 38 quickest of 64 cases that were repeated whole, r²SCAN+rVV10's values differed by a median 0.013 eV (1%). But three of those searches ended with another path or site, and had values up to fourfold, or 1.5 eV, apart. RPBE has no dispersion term, so can put a state that dispersion binds, as it does a large adsorbed molecule, far too high. The methods' agreement is therefore also counted without it. A value “on a cluster” is a hybrid's on the slab, corrected to the named method on a cluster that is cut from it, and so isn't independent of that hybrid's."], "members": [{"member": "Ga", "r²SCAN+rVV10": -0.02, "HSE06-D3(BJ)": -0.14, "rev-vdW-DF2": -0.1, "RPBE": 1.26, "ωB97M-V on a cluster": -0.06}, {"member": "In", "r²SCAN+rVV10": -0.14, "HSE06-D3(BJ)": -0.23, "rev-vdW-DF2": -0.22, "RPBE": 1.01, "ωB97M-V on a cluster": -0.19}], "agreement": {"margin": 0.03, "all methods but RPBE and ωB97M-V on a cluster": {"on_each_member's_sign": {"agree": 1, "disagree": 0, "too_close_to_tell": 1}, "on_each_pair's_order": {"agree": 1, "disagree": 0}}, "all methods": {"on_each_member's_sign": {"agree": 0, "disagree": 2}, "on_each_pair's_order": {"agree": 1, "disagree": 0}}, "HSE06-D3(BJ) against r²SCAN+rVV10": {"on_each_member's_sign": {"agree": 1, "disagree": 0, "too_close_to_tell": 1}, "on_each_pair's_order": {"agree": 1, "disagree": 0}, "mean_difference": -0.105, "mean_absolute_difference_as_percent_of_the_mean_size": 131.3, "mean_absolute_difference_in_changes_between_members_as_percent_of_their_mean_size": 25.0}, "rev-vdW-DF2 against r²SCAN+rVV10": {"on_each_member's_sign": {"agree": 1, "disagree": 0, "too_close_to_tell": 1}, "on_each_pair's_order": {"agree": 1, "disagree": 0}, "mean_difference": -0.08, "mean_absolute_difference_as_percent_of_the_mean_size": 100.0, "mean_absolute_difference_in_changes_between_members_as_percent_of_their_mean_size": 0.0}, "RPBE against r²SCAN+rVV10": {"on_each_member's_sign": {"agree": 0, "disagree": 1, "too_close_to_tell": 1}, "on_each_pair's_order": {"agree": 1, "disagree": 0}, "mean_difference": 1.21, "mean_absolute_difference_as_percent_of_the_mean_size": 1518.7, "mean_absolute_difference_in_changes_between_members_as_percent_of_their_mean_size": 108.3}, "ωB97M-V on a cluster against r²SCAN+rVV10": {"on_each_member's_sign": {"agree": 1, "disagree": 0, "too_close_to_tell": 1}, "on_each_pair's_order": {"agree": 1, "disagree": 0}, "mean_difference": -0.045, "mean_absolute_difference_as_percent_of_the_mean_size": 56.2, "mean_absolute_difference_in_changes_between_members_as_percent_of_their_mean_size": 8.3}}}, {"quantity": "the adsorption energy, in eV", "methods_and_checks": ["Plane-wave PAW DFT on slabs in VASP 6.6.1, with no zero-point terms. A learned potential proposed the structures, r²SCAN+rVV10 converged them, and any other method is a single point on those. This sort of step hasn't been checked against measurements. Where 17 of our saddles' energies from the gas were set against experiments, mostly for small molecules on silicon and metals, r²SCAN+rVV10 was off by 0.38 eV on average (70% of their mean size), and too low in 16. On the same structures the error was 0.30 eV (55%) in rev-vdW-DF2, 0.28 eV (51%) in RPBE. These checks, and any counts of repeated searches, are from calculations in our DFT code, another code. On our DFT code's structures for 81 cases, VASP's barriers and energies differed from that code's by a mean 0.016 eV in r²SCAN+rVV10 (1.4% of their mean size), by 0.009 eV or less in HSE06-D3(BJ) and RPBE (under 1%), and by 0.031 eV in rev-vdW-DF2 (3%). In the 38 quickest of 64 cases that were repeated whole, r²SCAN+rVV10's values differed by a median 0.013 eV (1%). But three of those searches ended with another path or site, and had values up to fourfold, or 1.5 eV, apart. RPBE has no dispersion term, so can put a state that dispersion binds, as it does a large adsorbed molecule, far too high. The methods' agreement is therefore also counted without it. A value “on a cluster” is a hybrid's on the slab, corrected to the named method on a cluster that is cut from it, and so isn't independent of that hybrid's."], "members": [{"member": "Ga", "note": "In its adsorbed state a bond of the surface's own has already changed.", "r²SCAN+rVV10": -1.08, "HSE06-D3(BJ)": -1.28, "rev-vdW-DF2": -1.08, "RPBE": 0.01, "ωB97M-V on a cluster": -1.14}, {"member": "In", "r²SCAN+rVV10": -1.36, "HSE06-D3(BJ)": -1.46, "rev-vdW-DF2": -1.3, "RPBE": 0.05, "ωB97M-V on a cluster": -1.4}], "agreement": {"margin": 0.03, "all methods but RPBE and ωB97M-V on a cluster": {"on_each_member's_sign": {"agree": 2, "disagree": 0}, "on_each_pair's_order": {"agree": 1, "disagree": 0}}, "all methods": {"on_each_member's_sign": {"agree": 0, "disagree": 1, "too_close_to_tell": 1}, "on_each_pair's_order": {"agree": 0, "disagree": 1}}, "HSE06-D3(BJ) against r²SCAN+rVV10": {"on_each_member's_sign": {"agree": 2, "disagree": 0}, "on_each_pair's_order": {"agree": 1, "disagree": 0}, "mean_difference": -0.15, "mean_absolute_difference_as_percent_of_the_mean_size": 12.3, "mean_absolute_difference_in_changes_between_members_as_percent_of_their_mean_size": 35.7}, "rev-vdW-DF2 against r²SCAN+rVV10": {"on_each_member's_sign": {"agree": 2, "disagree": 0}, "on_each_pair's_order": {"agree": 1, "disagree": 0}, "mean_difference": 0.03, "mean_absolute_difference_as_percent_of_the_mean_size": 2.5, "mean_absolute_difference_in_changes_between_members_as_percent_of_their_mean_size": 21.4}, "RPBE against r²SCAN+rVV10": {"on_each_member's_sign": {"agree": 0, "disagree": 1, "too_close_to_tell": 1}, "on_each_pair's_order": {"agree": 0, "disagree": 1}, "mean_difference": 1.25, "mean_absolute_difference_as_percent_of_the_mean_size": 102.5, "mean_absolute_difference_in_changes_between_members_as_percent_of_their_mean_size": 114.3}, "ωB97M-V on a cluster against r²SCAN+rVV10": {"on_each_member's_sign": {"agree": 2, "disagree": 0}, "on_each_pair's_order": {"agree": 1, "disagree": 0}, "mean_difference": -0.05, "mean_absolute_difference_as_percent_of_the_mean_size": 4.1, "mean_absolute_difference_in_changes_between_members_as_percent_of_their_mean_size": 7.1}}}, {"quantity": "the reaction energy, in eV", "methods_and_checks": ["Plane-wave PAW DFT on slabs in VASP 6.6.1, with no zero-point terms. A learned potential proposed the structures, r²SCAN+rVV10 converged them, and any other method is a single point on those. This sort of step hasn't been checked against measurements. Where 17 of our saddles' energies from the gas were set against experiments, mostly for small molecules on silicon and metals, r²SCAN+rVV10 was off by 0.38 eV on average (70% of their mean size), and too low in 16. On the same structures the error was 0.30 eV (55%) in rev-vdW-DF2, 0.28 eV (51%) in RPBE. These checks, and any counts of repeated searches, are from calculations in our DFT code, another code. On our DFT code's structures for 81 cases, VASP's barriers and energies differed from that code's by a mean 0.016 eV in r²SCAN+rVV10 (1.4% of their mean size), by 0.009 eV or less in HSE06-D3(BJ) and RPBE (under 1%), and by 0.031 eV in rev-vdW-DF2 (3%). In the 38 quickest of 64 cases that were repeated whole, r²SCAN+rVV10's values differed by a median 0.013 eV (1%). But three of those searches ended with another path or site, and had values up to fourfold, or 1.5 eV, apart. RPBE has no dispersion term, so can put a state that dispersion binds, as it does a large adsorbed molecule, far too high. The methods' agreement is therefore also counted without it. A value “on a cluster” is a hybrid's on the slab, corrected to the named method on a cluster that is cut from it, and so isn't independent of that hybrid's."], "members": [{"member": "Ga", "r²SCAN+rVV10": -0.62, "HSE06-D3(BJ)": -0.66, "rev-vdW-DF2": -0.62, "RPBE": -0.26}, {"member": "In", "note": "In RPBE another of its products lies lower.", "r²SCAN+rVV10": -0.77, "HSE06-D3(BJ)": -0.82, "rev-vdW-DF2": -0.78, "RPBE": -0.31}], "agreement": {"margin": 0.03, "all methods but RPBE": {"on_each_member's_sign": {"agree": 2, "disagree": 0}, "on_each_pair's_order": {"agree": 1, "disagree": 0}}, "all methods": {"on_each_member's_sign": {"agree": 2, "disagree": 0}, "on_each_pair's_order": {"agree": 1, "disagree": 0}}, "HSE06-D3(BJ) against r²SCAN+rVV10": {"on_each_member's_sign": {"agree": 2, "disagree": 0}, "on_each_pair's_order": {"agree": 1, "disagree": 0}, "mean_difference": -0.045, "mean_absolute_difference_as_percent_of_the_mean_size": 6.5, "mean_absolute_difference_in_changes_between_members_as_percent_of_their_mean_size": 6.7}, "rev-vdW-DF2 against r²SCAN+rVV10": {"on_each_member's_sign": {"agree": 2, "disagree": 0}, "on_each_pair's_order": {"agree": 1, "disagree": 0}, "mean_difference": -0.005, "mean_absolute_difference_as_percent_of_the_mean_size": 0.7, "mean_absolute_difference_in_changes_between_members_as_percent_of_their_mean_size": 6.7}, "RPBE against r²SCAN+rVV10": {"on_each_member's_sign": {"agree": 2, "disagree": 0}, "on_each_pair's_order": {"agree": 1, "disagree": 0}, "mean_difference": 0.41, "mean_absolute_difference_as_percent_of_the_mean_size": 59.0, "mean_absolute_difference_in_changes_between_members_as_percent_of_their_mean_size": 66.7}}}]}